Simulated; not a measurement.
{"formula": "GaSiF5", "space_group": "Immm", "property": "band gap under pressure", "method": {"name": "r²SCAN, from cells of slightly less and more volume with the shape and atoms relaxed, at 0 K", "program": "dft", "known_error": "In our tests of r²SCAN on nine mostly stiff crystals without moments, the gap's dE/d ln V was on average 1.0 eV from the measured one and its dE/dP 7 meV per GPa, though a soft crystal's error per GPa can be many times that."}, "notes": ["The remaining notes are on the crystal's structure and ground state.", "The gap of a halide in r²SCAN is typically 25 to 35% too narrow, by our tests."], "caution": "Some of these results are doubtful; see the notes after them.", "structure": {"cell": {"a": 3.575, "b": 7.304, "c": 8.301}, "sites": [["Ga", "2a", 0, 0, 0], ["Si", "2c", 0.5, 0.5, 0], ["F", "2d", 0.5, 0, 0.5], ["F", "4h", 0, 0.2283, 0.5], ["F", "4i", 0, 0, 0.3013]], "relaxed_in": "r²SCAN", "starting_structure": "a calculated one from the Alexandria database"}, "values": {"gap_slope_with_pressure_meV_per_GPa": -25.1, "gap_slope_with_log_volume_eV": 0.96, "least_direct_gap_slope_with_log_volume_eV": 0.82, "hydrostatic_bulk_modulus_GPa": 38.1}, "ground_state": {"method": "r²SCAN", "program": "dft", "energy_above_hull_meV_per_atom": 131, "band_gap_eV": 4.21, "magnetic_order": "none"}, "notes_on_the_results": {"notes": ["With 2% less and more volume (steps of 0.02 in ln V), and the shape and atoms relaxed, the pressure changes by +0.81 and −0.72 GPa, which is a bulk modulus of 38.1 GPa. Each 1% of volume changes a by 0.17%, b by 0.47% and c by 0.36%.", "The r²SCAN gap changes by −19 meV when squeezed and by +19 meV when stretched, so dE/d ln V is 0.96 eV and dE/dP is −25.1 meV per GPa.", "The least direct gap changes by −16 meV when squeezed and by +16 meV when stretched, so its dE/d ln V is 0.82 eV and its dE/dP is −21.5 meV per GPa.", "In this method a strain lowers the structure's energy, so it is mechanically unstable, and these results are for it with its symmetry kept.", "A slope of under 1 eV in the volume is within the method's error, so even its sign is unsure."]}, "run_times": {"this_property": ["r²SCAN relaxation in a fixed cell, 8 runs (7 atoms, 375 k-points): from 4 s (2 steps) to 8 s (3 steps) on 16 vCPUs, summing to 46 s.", "r²SCAN single point with band energies, 3 runs (7 atoms, bands at 52 k-points): from 4 s (135 k-points) to 4 s (81 k-points) on 4 vCPUs (AMD EPYC), summing to 12 s.", "Together these used 13 vCPU-minutes."]}}